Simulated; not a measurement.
{"formula": "DyMoO4F", "space_group": "P2_1/c", "property": "band gap", "method": {"name": "HSE06, without phonons or spin–orbit coupling", "program": "our DFT code"}, "notes": ["HSE06's band edges were sought on its k-mesh, at points where the ground state's bands lie at or near their edges, and where its own levels pointed to a narrower gap. So a place that symmetry doesn't fix is usually taken from those bands, and is only rough.", "Real 4f levels can lie within the gap, and absorb light below it.", "Coordinates of k are in the reciprocal axes of the conventional cell.", "The remaining notes are on the crystal's structure and ground state.", "Dy is calculated as trivalent, with its 4f electrons held in the core, so their moment and levels are left out. Its PAW file is pslibrary's, regenerated with an added f projector that was set by agreement with VASP."], "structure": {"cell": {"a": 5.197, "b": 12.27, "c": 6.642, "beta": 113.11}, "sites": [["Dy", "4e", 0.1386, 0.0513, 0.3003], ["Mo", "4e", 0.4221, 0.1434, 0.8707], ["O", "4e", 0.1922, 0.0655, 0.9618], ["O", "4e", 0.2627, 0.6535, 0.4064], ["O", "4e", 0.308, 0.2234, 0.2939], ["O", "4e", 0.4959, 0.0692, 0.6638], ["F", "4e", 0.0443, 0.5986, 0.9622]], "relaxed_in": "r²SCAN", "starting_structure": "a calculated one from the Materials Project"}, "values": {"band_gap_eV": 5.27, "gap_type": "indirect", "valence_top_at": "zone-boundary point k = (0.5, 0, 0)", "conduction_bottom_at": "zone-boundary point k = (0, 0.5, 0.5)", "least_direct_gap_eV": 5.39, "least_direct_gap_at": "near k = (0.1, 0.1, −0.5)"}, "ground_state": {"method": "r²SCAN", "program": "our DFT code", "energy_above_hull_meV_per_atom": 0, "band_gap_eV": 4.18, "magnetic_order_without_4f_moments": "none"}, "notes_on_the_results": {"on_the_method": {"known_error": "In our tests on 35 oxides of early transition metals to which it gave over 4 eV, HSE06's gap was always wider than the measured one, mostly an edge of absorption, by 1.0 eV on average."}}, "run_times": {"this_property": ["Our DFT code, HSE06 single point with band energies (28 atoms, 12 k-points, bands at 7 k-points): 3.7 min on 16 vCPUs (AMD EPYC)."]}}